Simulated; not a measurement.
{"material": "amorphous InGaZnO₄", "defect": "Ag in place of In", "method": "These results are calculated by density functional theory, in the hybrid HSE06 unless a key names another functional. The film is modelled by 6 periodic cells, with no surface, which were chosen from 8 for a low energy and a wide gap. First the learned potential PET-MAD-S 1.6 quenched them from the melt at about 60 K/ps, with springs to keep hot anions from pairing. r²SCAN then aged each by keeping whichever of over 100 local disturbances lowered it, and r²SCAN+rVV10 relaxed it to zero stress. Plain r²SCAN then relaxed its atoms once more. Each site is a random In atom of a cell. The film only relaxes about the defect, and isn't melted or annealed with it, so an impurity that was there during growth may be bonded otherwise. Our plane-wave PAW DFT code relaxed each charge at fixed volume and spin, first in r²SCAN (500 eV) from distorted starts and from the neighbouring charges' structures, and then in HSE06 (450 eV) from the best of those, at the k-point (¼, ¼, ¼), with Γ too for the band edges. Spin–orbit coupling and zero-point motion are left out. Charged cells have Kumagai and Oba's correction, and vertical levels that of Gake et al., both in our own code, with the film's dielectric constants from perturbation theory in r²SCAN, at Γ in one to three of its cells.", "known_error": "In our tests, mostly on vacancies, H and main-group guests in oxides and nitrides, a site's thermodynamic level in HSE06 moved by 0.05 eV in VASP at the same structures (root mean square), by 0.2 in a cell four times as large, and by 0.2 with 60% more starts, which moved a mean of six sites by 0.1. Most hardly moved, and a few by 1 eV or more. Those starts moved HSE06's vertical levels by 0.4 eV, and formation energies in both HSE06 and r²SCAN by 0.2, apart from two sites in Si₃N₄. Where we compared them, HSE06's gaps of such cells lay from about 1.5 eV under measured ones (SiO₂ and AlN) to about 1 over (Nb₂O₅), so whether a level near an edge is in a real film's gap isn't settled.", "check_against_measurements": "In HSE06, eleven vertical levels in amorphous oxides were 0.9 eV from measured absorption, photoemission and detrapping energies (root mean square), which misses our bar of 0.6, though an absorption also has the attraction that these leave out. The error in a change was 1.2 eV, against 2.1 for predicting none. HSE06's thermodynamic levels in two silicate glasses failed against redox potentials in melts: under 80% of pairs were in order, and changes were worse than predicting none. A melt compensates each charge and these cells don't, and the errors follow the defect's charge, by about 1 eV for each unit.", "definitions": "A level is the Fermi level at which two relaxed charges are equal in energy, whatever barrier lies between them. A vertical level keeps the atoms of its first charge, and has no attraction between electron and hole. Each method's edges are its own highest filled and lowest empty levels of the same cell with nothing added. They can be tail states, and they and the film's own traps can lie on the miscoordinated atoms that a fast quench leaves. U is the level at which a charge gains an electron less that at which it loses one. It is given only at sites where every carrier is on or beside the defect, and the spin on the Ag changes in both steps with no bond between anions made or broken, so its mean needn't be the difference of the mean levels. A carrier counts as spread if under about half of it lies in a sphere of 15 atoms' volume. So small a cell can't hold a shallow, hydrogen-like state. A state with no unpaired electron is spin-restricted. Each method has its own state of each charge, which is the lowest that it found, except that one with a spread carrier has to be 0.7 eV lower to count, and one with a carrier trapped elsewhere 0.5 eV. Charges that weren't tried can be lower, as the film itself can trap further carriers. A bond is any contact within 0.45 Å of the covalent radii's sum that no third atom bridges at over 80°. Formation energies have the Fermi level at the method's own valence edge, and exchange atoms with fcc Ag and tetragonal In. They leave out what the glass itself gained, where undoing the defect shows a gain. If the Ag held all the change, its formal valence would be the charge plus 3. An atom's spin or share is that in its Voronoi cell.", "charges_tried": ["+1", "0", "−1", "−2"], "site": "4 of 6", "place_angstrom": [3.75, 6.66, 1.92], "bonds_of_the_In_that_was_there_in_r2scan": "O at 2.02, O at 2.09, O at 2.17, O at 2.18, O at 2.21, O at 2.48 Å", "the_host_cells_atoms_by_number_of_bonds_in_r2scan": {"Ga": {"4": 9, "5": 5, "6": 1}, "In": {"5": 5, "6": 10}, "O": {"3": 24, "4": 36}, "Zn": {"4": 11, "5": 4}}, "structure_before_relaxing_made_from_the_r2scan_host": {"lattice_angstrom": [[10.903, -0.011, -0.027], [-0.012, 10.698, -0.102], [-0.027, -0.1, 10.955]], "positions_angstrom": {"Ga1": [5.69, 5.49, 4.15], "Ga2": [9.83, 1.01, 4.79], "Ga3": [9.52, 4.23, 11.1], "Ga4": [4.11, -0.54, 3.29], "Ga5": [3.78, 9.61, 0.17], "Ga6": [2.34, 6.7, 9.95], "Ga7": [9.78, 8.36, 5.24], "Ga8": [8.16, 7.44, -0.08], "Ga9": [10.02, 4.22, 5.88], "Ga10": [1.46, 1.82, 6.13], "Ga11": [1.55, 4.39, 7.52], "Ga12": [-0.01, 6.71, 0.47], "Ga13": [7.14, 2.9, 5.71], "Ga14": [5.01, 8.21, 5.47], "Ga15": [5.27, 1.11, 8.09], "In16": [8.59, 1.51, 8.51], "In17": [2.72, 9.09, 8.07], "In18": [6.26, 4.55, 12.26], "In19": [7.21, 10.22, 10.59], "In20": [1.58, 0.93, 1.96], "In21": [7.14, 10.53, 5.3], "In22": [9.68, 1.56, 0.81], "In23": [7.26, 4.57, 8.95], "In24": [11.16, 9.44, 10.3], "In25": [0.88, 8.36, 2.6], "In26": [9.12, 5.59, 3.28], "In27": [4.13, 5.8, 7.1], "In28": [4.2, 4.17, -1.23], "In29": [3.87, 2.98, 3.33], "O30": [9.85, 7.59, 10.16], "O31": [3.21, 2.49, 10.66], "O32": [10.76, 5.06, 7.33], "O33": [8.02, 0.63, 1.49], "O34": [9.54, 3.87, 1.92], "O35": [7.96, 1.67, 4.49], "O36": [6.08, 3.6, 10.45], "O37": [9.01, 0.54, 6.68], "O38": [3.69, 0.23, 8.37], "O39": [5.23, 7.38, 3.78], "O40": [9.3, 10.7, 9.89], "O41": [10.69, 9.85, 1.39], "O42": [1.63, 2.57, 7.81], "O43": [3.7, 7.79, 6.78], "O44": [4.45, 4.93, 2.85], "O45": [3.91, 9.66, 4.97], "O46": [2.21, 10.51, 0.02], "O47": [7.72, 8.63, 1.25], "O48": [5.56, 3.63, 4.93], "O49": [2.52, 4.99, 6.0], "O50": [9.61, 8.48, 7.1], "O51": [2.04, 9.99, 3.12], "O52": [8.32, 4.37, 5.25], "O53": [5.74, 2.71, 2.07], "O54": [2.07, 6.73, 3.03], "O55": [0.3, 5.04, -0.19], "O56": [-0.04, 4.95, 4.36], "O57": [3.71, 8.11, 9.82], "O58": [3.05, 5.4, 11.16], "O59": [10.59, 1.43, 3.07], "O60": [8.25, 6.23, 7.98], "O61": [0.65, 8.06, 4.85], "O62": [8.11, 5.48, 10.88], "O63": [6.79, 0.59, 8.94], "O64": [1.24, 7.59, 8.7], "O65": [5.65, 6.68, 0.85], "O66": [0.68, 2.01, 0.3], "O67": [3.73, 1.06, 2.41], "O68": [1.96, 3.17, 2.44], "O69": [5.79, 6.15, 5.9], "O70": [6.55, 8.85, 6.33], "O71": [7.79, 3.18, 7.49], "O72": [5.41, 5.67, 8.77], "O73": [10.7, 2.55, 5.58], "O74": [2.7, 5.26, 8.66], "O75": [1.02, 10.36, 8.58], "O76": [4.71, 2.93, 8.02], "O77": [8.9, 2.84, 10.13], "O78": [7.13, 5.43, 2.98], "O79": [0.73, 0.15, 5.84], "O80": [7.06, 8.27, 9.62], "O81": [9.15, 9.87, 4.26], "O82": [2.93, 2.13, 5.09], "O83": [6.08, 10.27, 3.39], "O84": [8.66, 7.05, 4.75], "O85": [10.09, 7.01, 2.05], "O86": [5.94, 1.32, 6.31], "O87": [4.17, 8.82, 1.79], "O88": [1.47, 7.77, 0.44], "O89": [5.23, 10.69, 0.02], "Zn90": [7.69, 8.19, 7.76], "Zn91": [10.29, 6.86, 8.16], "Zn92": [1.55, 6.1, 4.72], "Zn93": [0.2, 3.35, 3.21], "Zn94": [1.78, 3.77, 0.58], "Zn95": [10.51, 10.23, 7.29], "Zn96": [5.43, 7.18, 9.97], "Zn97": [4.33, 2.7, 6.2], "Zn98": [8.96, 9.74, 2.29], "Zn99": [1.98, 9.57, 5.04], "Zn100": [7.74, 6.07, 6.13], "Zn101": [6.83, 1.35, 2.84], "Zn102": [2.18, 1.23, 9.48], "Zn103": [4.72, 1.74, 0.7], "Zn104": [6.16, 8.3, 2.34], "Ag105": [3.75, 6.66, 1.92]}}, "gap_in_hse06_ev": 2.78, "gap_in_r2scan_ev": 1.63, "levels": [{"charges": "+1/0", "above_valence_edge_in_hse06_ev": 0.87, "below_conduction_edge_in_hse06_ev": 1.92, "above_valence_edge_in_r2scan_ev": -0.17, "notes_on_hse06": ["Here a carrier lies mainly on the film's atoms beyond the defect's first neighbours at charge +1, in a trap that the film has anyway or that the defect made."]}, {"charges": "0/−1", "above_valence_edge_in_hse06_ev": 1.35, "below_conduction_edge_in_hse06_ev": 1.43, "above_valence_edge_in_r2scan_ev": 0.7}, {"charges": "−1/−2", "above_valence_edge_in_hse06_ev": 1.67, "below_conduction_edge_in_hse06_ev": 1.11, "above_valence_edge_in_r2scan_ev": 1.0}], "vertical_levels": [{"from_charge": "0", "to_charge": "−1", "above_valence_edge_in_hse06_ev": 2.6, "below_conduction_edge_in_hse06_ev": 0.19}, {"from_charge": "−1", "to_charge": "0", "above_valence_edge_in_hse06_ev": 0.04, "below_conduction_edge_in_hse06_ev": 2.74}, {"from_charge": "−1", "to_charge": "−2", "above_valence_edge_in_hse06_ev": 2.87, "below_conduction_edge_in_hse06_ev": -0.08, "notes_on_hse06": ["Here it lies within the conduction band."]}, {"from_charge": "−2", "to_charge": "−1", "above_valence_edge_in_hse06_ev": 0.61, "below_conduction_edge_in_hse06_ev": 2.18}], "u_by_charge_in_hse06_ev": {"−1": 0.32}, "gained_by_the_glass_itself_in_hse06_ev": 0.26, "gained_by_the_glass_itself_in_r2scan_ev": 0.11, "states_in_hse06": [{"charge": "+1", "unpaired_electrons": 1, "carriers": "some trapped elsewhere in the film", "lowest_of_the_charges_tried_at_fermi_levels": "below 0.87 eV", "formation_energy_in_r2scan_ev": 4.66, "correction_included_in_hse06_ev": 0.12, "bonds_of_the_added_Ag": "O at 1.93, O at 2.00, O at 2.01, O at 2.04, O at 2.51 Å", "atoms_with_most_spin": [{"atom": "O30", "spin": 0.87, "from_the_added_atom_angstrom": 5.8, "bonds": "Ga at 2.05, Zn at 2.22, In at 2.22 Å"}], "other_minima": [{"uncorrected_energy_over_this_in_hse06_ev": 0.11, "unpaired_electrons": 1}, {"uncorrected_energy_over_this_in_hse06_ev": 0.59, "unpaired_electrons": 1, "carriers": "on or beside the defect"}, {"uncorrected_energy_over_this_in_hse06_ev": 0.77, "unpaired_electrons": 3}, {"uncorrected_energy_over_this_in_hse06_ev": 0.8, "unpaired_electrons": 3, "carriers": "on or beside the defect"}, {"uncorrected_energy_over_this_in_hse06_ev": 0.91, "unpaired_electrons": 1, "carriers": "on or beside the defect"}, {"uncorrected_energy_over_this_in_hse06_ev": 1.09, "unpaired_electrons": 3}], "unpaired_electrons_tried_in_either_method": [1, 3], "starts": {"HSE06": 7, "r²SCAN": 39}, "largest_force_ev_per_angstrom": 0.033, "relaxed_positions_of_atoms_that_moved_over_0.15_angstrom": {"Ga1": [5.53, 5.47, 4.17], "Ga3": [10.23, 5.26, 11.64], "Ga4": [4.33, -0.44, 3.34], "Ga6": [2.33, 6.44, 10.29], "Ga12": [2.62, 5.1, 1.83], "Ga15": [5.3, 0.89, 8.01], "In16": [8.54, 1.61, 8.39], "In17": [2.59, 8.87, 8.28], "In18": [5.87, 4.68, 12.26], "In20": [1.39, 0.51, 2.12], "In22": [9.37, 2.22, 0.5], "In23": [7.7, 4.63, 9.09], "In24": [11.04, 10.03, 10.38], "In25": [0.65, 8.03, 2.43], "In26": [8.96, 5.53, 3.39], "In27": [4.09, 5.89, 7.24], "In28": [4.45, 4.04, -1.29], "O30": [9.76, 8.26, 9.95], "O31": [3.22, 2.4, 10.53], "O33": [8.07, 0.94, 1.44], "O34": [9.71, 3.95, 1.79], "O36": [6.35, 3.75, 10.5], "O38": [3.77, -0.08, 8.28], "O39": [5.1, 7.43, 3.7], "O40": [9.21, 10.96, 9.88], "O41": [10.71, 9.71, 1.47], "O43": [3.53, 7.81, 6.75], "O44": [4.26, 4.89, 2.93], "O47": [7.84, 8.88, 1.27], "O49": [2.51, 5.03, 6.16], "O51": [2.06, 9.52, 3.03], "O53": [5.53, 2.71, 2.04], "O54": [2.06, 6.33, 3.1], "O55": [1.13, 5.1, 0.28], "O57": [3.79, 7.96, 9.84], "O58": [3.73, 5.3, 11.32], "O59": [10.83, 1.43, 3.35], "O61": [0.55, 7.92, 4.72], "O62": [8.94, 5.81, 10.48], "O64": [1.21, 7.39, 9.08], "O65": [6.45, 6.75, 0.63], "O66": [0.45, 1.62, 0.51], "O67": [3.49, 1.0, 2.52], "O68": [2.03, 3.42, 2.32], "O69": [5.64, 6.29, 5.84], "O71": [7.67, 3.26, 7.44], "O73": [10.62, 2.54, 5.81], "O74": [2.75, 5.14, 8.86], "O76": [4.54, 2.61, 8.11], "O77": [9.15, 3.13, 9.7], "O78": [6.95, 5.35, 2.99], "O83": [6.15, 10.54, 3.42], "O84": [8.49, 7.14, 4.65], "O85": [10.0, 6.71, 1.95], "O87": [4.57, 9.0, 1.74], "O88": [2.18, 7.64, 0.94], "Zn92": [1.39, 6.07, 4.95], "Zn94": [1.58, 3.13, 0.28], "Zn96": [5.57, 7.14, 9.88], "Zn98": [8.99, 10.11, 2.27], "Zn100": [7.61, 6.18, 6.12], "Zn101": [6.88, 1.57, 2.83], "Zn102": [2.52, 1.21, 9.07], "Zn103": [4.5, 1.6, 0.78], "Zn104": [6.36, 8.04, 2.2], "Ag105": [3.5, 7.55, 2.44]}}, {"charge": "0", "unpaired_electrons": 0, "carriers": "on or beside the defect", "lowest_of_the_charges_tried_at_fermi_levels": "above 0.87 eV and below 1.35 eV", "formation_energy_in_r2scan_ev": 4.49, "bonds_of_the_added_Ag": "O at 1.95, O at 1.96, O at 1.99, O at 2.06 Å", "other_minima": [{"uncorrected_energy_over_this_in_hse06_ev": 0.07, "unpaired_electrons": 0}, {"uncorrected_energy_over_this_in_hse06_ev": 0.66, "unpaired_electrons": 2}], "unpaired_electrons_tried_in_either_method": [0, 2], "starts": {"HSE06": 4, "r²SCAN": 38}, "largest_force_ev_per_angstrom": 0.007, "relaxed_positions_of_atoms_that_moved_over_0.15_angstrom": {"Ga1": [5.85, 5.29, 4.32], "Ga3": [10.05, 5.13, 11.54], "Ga5": [3.67, 9.3, 0.28], "Ga6": [2.21, 6.76, 9.8], "Ga8": [8.38, 7.66, -0.17], "Ga11": [1.55, 4.44, 7.67], "Ga12": [2.19, 5.36, 1.32], "In18": [5.93, 4.72, 12.17], "In19": [7.11, 10.32, 10.65], "In20": [1.28, 0.43, 2.1], "In22": [9.32, 2.14, 0.53], "In23": [7.62, 4.61, 9.11], "In24": [10.92, 9.83, 10.33], "In25": [0.74, 7.98, 2.22], "In26": [9.01, 5.5, 3.35], "In28": [4.38, 4.01, -1.21], "In29": [3.63, 3.07, 3.27], "O30": [9.95, 7.99, 9.96], "O31": [3.17, 2.26, 10.47], "O33": [7.95, 0.95, 1.49], "O36": [6.31, 3.63, 10.48], "O38": [3.75, 0.13, 8.16], "O39": [5.63, 7.47, 3.76], "O40": [9.13, 10.93, 9.92], "O41": [10.61, 9.65, 1.47], "O43": [3.84, 7.79, 6.85], "O44": [4.12, 5.19, 3.68], "O45": [3.87, 9.46, 4.89], "O46": [2.09, 10.14, 0.16], "O47": [7.85, 8.89, 1.17], "O49": [2.5, 5.1, 6.19], "O50": [9.65, 8.51, 6.96], "O51": [1.99, 9.48, 3.01], "O53": [5.34, 2.81, 2.07], "O54": [1.99, 6.37, 2.94], "O55": [0.85, 4.8, 0.02], "O58": [3.85, 4.89, 11.6], "O59": [10.8, 1.42, 3.35], "O61": [0.57, 7.87, 4.73], "O62": [8.54, 5.72, 10.71], "O63": [6.71, 0.77, 9.08], "O64": [1.33, 7.53, 8.43], "O65": [6.17, 6.82, 0.68], "O66": [0.39, 1.51, 0.51], "O67": [3.36, 1.02, 2.52], "O68": [1.92, 3.63, 2.21], "O73": [10.6, 2.51, 5.8], "O74": [2.73, 5.18, 8.92], "O76": [4.57, 2.82, 8.0], "O77": [9.13, 3.13, 9.76], "O78": [7.02, 5.12, 2.94], "O80": [7.1, 8.42, 9.58], "O82": [2.85, 2.3, 5.05], "O83": [5.98, 10.6, 3.4], "O84": [8.55, 7.07, 4.64], "O85": [10.09, 6.58, 1.9], "O87": [4.26, 8.73, 1.98], "O88": [1.92, 7.14, 0.58], "O89": [5.09, 10.51, 0.18], "Zn90": [7.8, 8.35, 7.79], "Zn92": [1.41, 6.03, 4.85], "Zn94": [1.53, 2.99, 0.26], "Zn96": [5.55, 7.17, 9.86], "Zn98": [8.93, 10.11, 2.27], "Zn99": [1.88, 9.38, 4.91], "Zn101": [6.71, 1.64, 2.84], "Zn102": [2.36, 1.23, 9.01], "Zn103": [4.4, 1.52, 0.82], "Zn104": [6.29, 8.19, 2.05], "Ag105": [3.87, 7.01, 3.04]}}, {"charge": "−1", "unpaired_electrons": 1, "carriers": "on or beside the defect", "lowest_of_the_charges_tried_at_fermi_levels": "above 1.35 eV and below 1.67 eV", "formation_energy_in_r2scan_ev": 5.19, "correction_included_in_hse06_ev": 0.04, "bonds_of_the_added_Ag": "O at 2.05, O at 2.07, O at 2.23, O at 2.30, O at 2.54 Å", "atoms_with_most_spin": [{"atom": "Ag105", "spin": 0.43}, {"atom": "O39", "spin": 0.2, "from_the_added_atom_angstrom": 2.1, "bonds": "Ga at 1.96, Zn at 1.97, Ag at 2.07, Ga at 2.14 Å"}, {"atom": "O44", "spin": 0.13, "from_the_added_atom_angstrom": 2.2, "bonds": "Ga at 1.88, Ga at 2.06, In at 2.19, Ag at 2.23 Å"}, {"atom": "O54", "spin": 0.13, "from_the_added_atom_angstrom": 2.1, "bonds": "Ga at 1.92, Zn at 1.96, Ag at 2.05, In at 2.14 Å"}], "unpaired_electrons_tried_in_either_method": [1], "starts": {"HSE06": 1, "r²SCAN": 25}, "largest_force_ev_per_angstrom": 0.007, "relaxed_positions_of_atoms_that_moved_over_0.15_angstrom": {"Ga3": [10.06, 5.17, 11.49], "Ga4": [4.29, -0.44, 3.3], "Ga5": [3.76, 9.37, 0.26], "Ga6": [1.84, 6.28, 10.01], "Ga12": [2.72, 5.46, 1.81], "Ga14": [5.14, 8.22, 5.64], "Ga15": [5.27, 0.96, 7.99], "In17": [2.7, 8.89, 8.28], "In18": [6.0, 4.68, 12.15], "In20": [1.31, 0.41, 2.05], "In22": [9.42, 2.12, 0.47], "In23": [7.62, 4.56, 9.07], "In24": [10.88, 9.68, 10.29], "In25": [0.76, 7.94, 2.09], "In27": [4.14, 5.83, 7.27], "In28": [4.43, 3.95, -1.24], "O30": [9.87, 7.86, 10.08], "O31": [3.15, 2.27, 10.48], "O33": [8.04, 0.95, 1.46], "O34": [9.71, 3.89, 1.76], "O36": [6.35, 3.55, 10.46], "O38": [3.71, 0.02, 8.15], "O39": [5.68, 7.53, 3.88], "O40": [9.18, 10.9, 9.89], "O41": [10.61, 9.66, 1.43], "O44": [4.16, 5.17, 3.25], "O45": [3.89, 9.46, 4.83], "O46": [2.08, 10.06, 0.15], "O47": [7.79, 8.9, 1.22], "O49": [2.53, 5.03, 6.2], "O51": [1.88, 9.42, 3.02], "O53": [5.42, 2.77, 2.06], "O54": [1.83, 6.45, 3.19], "O55": [0.73, 4.92, -0.35], "O58": [3.97, 4.88, 11.51], "O59": [10.88, 1.45, 3.34], "O61": [0.62, 7.91, 5.18], "O62": [8.49, 5.62, 10.7], "O64": [1.26, 7.39, 8.69], "O65": [6.32, 6.8, 0.67], "O66": [0.52, 1.66, 0.53], "O67": [3.38, 1.01, 2.53], "O68": [2.02, 3.73, 2.2], "O72": [5.51, 5.53, 8.78], "O73": [10.61, 2.52, 5.81], "O74": [2.76, 5.07, 8.89], "O76": [4.58, 2.71, 8.02], "O77": [9.13, 3.07, 9.69], "O78": [7.03, 5.16, 2.94], "O82": [2.87, 2.28, 5.06], "O83": [6.08, 10.65, 3.44], "O85": [10.03, 6.62, 1.85], "O87": [4.37, 8.88, 1.93], "O88": [2.09, 6.96, 0.76], "Zn90": [7.77, 8.33, 7.86], "Zn91": [10.22, 6.95, 8.28], "Zn92": [1.31, 6.07, 5.05], "Zn94": [1.59, 3.23, 0.25], "Zn98": [8.93, 10.06, 2.28], "Zn99": [1.88, 9.4, 4.93], "Zn101": [6.83, 1.65, 2.81], "Zn102": [2.36, 1.15, 9.06], "Zn103": [4.44, 1.59, 0.8], "Zn104": [6.22, 8.14, 2.09], "Ag105": [3.66, 7.33, 3.48]}}, {"charge": "−2", "unpaired_electrons": 0, "carriers": "on or beside the defect", "lowest_of_the_charges_tried_at_fermi_levels": "above 1.67 eV", "formation_energy_in_r2scan_ev": 6.19, "correction_included_in_hse06_ev": 0.37, "bonds_of_the_added_Ag": "O at 2.16, O at 2.27, O at 2.35, O at 2.53, O at 2.54 Å", "other_minima": [{"uncorrected_energy_over_this_in_hse06_ev": 0.21, "unpaired_electrons": 0}], "unpaired_electrons_tried_in_either_method": [0, 2], "starts": {"HSE06": 2, "r²SCAN": 23}, "largest_force_ev_per_angstrom": 0.019, "relaxed_positions_of_atoms_that_moved_over_0.15_angstrom": {"Ga3": [10.05, 5.16, 11.48], "Ga4": [4.36, -0.41, 3.31], "Ga5": [3.77, 9.38, 0.25], "Ga6": [1.86, 6.28, 10.05], "Ga11": [1.54, 4.35, 7.67], "Ga12": [2.76, 5.48, 1.87], "Ga14": [5.12, 8.23, 5.58], "Ga15": [5.26, 0.94, 7.99], "In17": [2.7, 8.88, 8.27], "In18": [5.94, 4.65, 12.18], "In20": [1.31, 0.4, 2.06], "In22": [9.44, 2.11, 0.47], "In23": [7.6, 4.56, 9.07], "In24": [10.88, 9.67, 10.29], "In25": [0.73, 7.9, 2.1], "In26": [9.01, 5.49, 3.35], "In27": [4.12, 5.85, 7.27], "In28": [4.42, 3.95, -1.25], "O30": [9.86, 7.86, 10.08], "O31": [3.14, 2.27, 10.48], "O33": [8.06, 0.94, 1.45], "O34": [9.72, 3.88, 1.75], "O36": [6.34, 3.56, 10.47], "O38": [3.69, 0.02, 8.16], "O39": [5.69, 7.49, 3.9], "O40": [9.18, 10.89, 9.88], "O41": [10.6, 9.64, 1.42], "O44": [4.19, 5.07, 3.16], "O46": [2.08, 10.07, 0.15], "O47": [7.76, 8.89, 1.23], "O49": [2.51, 5.01, 6.21], "O51": [1.8, 9.41, 3.05], "O53": [5.45, 2.72, 2.05], "O54": [1.69, 6.33, 3.16], "O55": [0.73, 4.92, -0.34], "O56": [-0.14, 4.8, 4.41], "O58": [3.93, 4.9, 11.47], "O59": [10.89, 1.46, 3.35], "O61": [0.66, 7.92, 5.25], "O62": [8.5, 5.61, 10.66], "O64": [1.25, 7.38, 8.72], "O65": [6.32, 6.77, 0.68], "O66": [0.53, 1.65, 0.53], "O67": [3.39, 1.0, 2.53], "O68": [2.03, 3.7, 2.2], "O72": [5.5, 5.53, 8.77], "O73": [10.61, 2.51, 5.85], "O74": [2.75, 5.07, 8.88], "O76": [4.58, 2.69, 8.02], "O77": [9.12, 3.06, 9.69], "O78": [7.02, 5.13, 2.96], "O82": [2.86, 2.28, 5.07], "O83": [6.15, 10.64, 3.44], "O85": [9.95, 6.63, 1.82], "O87": [4.41, 8.94, 1.91], "O88": [2.11, 6.99, 0.77], "Zn90": [7.75, 8.31, 7.85], "Zn91": [10.21, 6.94, 8.29], "Zn92": [1.32, 6.07, 5.04], "Zn93": [0.3, 3.37, 3.09], "Zn94": [1.6, 3.24, 0.28], "Zn98": [8.91, 10.03, 2.29], "Zn99": [1.92, 9.41, 4.96], "Zn101": [6.87, 1.65, 2.82], "Zn102": [2.36, 1.14, 9.08], "Zn103": [4.44, 1.58, 0.79], "Zn104": [6.19, 8.09, 2.13], "Ag105": [3.45, 7.53, 3.53]}}]}